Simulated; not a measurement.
{"formula": "Ta3Nb5", "space_group": "P4/mmm", "property": "surface energy and work function", "of": {"face": "(1 1 0)", "termination": "Ta3Nb5, with Ta3Nb5 at 2.34 Å beneath it as cut"}, "method": {"name": "r²SCAN on a slab", "program": "dft", "known_error": "In our r²SCAN tests, work functions were 0.2 eV too low on average and up to 0.7 (37 faces of 16 crystals), and five elements' mean surface energies within 21% of measurement; compounds' are untested."}, "notes": ["The surface stress is rough: in our test on one face of a metal, it went from 0.8 to 1.9 N/m with the mesh and the thickness.", "The cut breaks 22.7 Nb–Nb (2.85 to 3.30 Å), 19.4 Ta–Nb (2.86 to 2.87 Å) and 9.7 Ta–Ta (3.30 Å) bonds per nm², for the two new faces together.", "The slab is bare and stoichiometric. A learned potential (PET-OMat) chose its cut and starting positions, from which r²SCAN relaxed it. A reconstruction may have been missed, and no other thickness was tried.", "The values leave out spin–orbit coupling."], "values": {"surface_energy_J_per_m2": 2.33, "work_function_eV": 4.65, "tensile_surface_stress_averaged_over_directions_N_per_m": 2.4, "outer_atoms_move_out_from_slab_middle_A": {"Ta": -0.18, "Nb": -0.07}}, "structure": {"cell": {"a": 3.303, "c": 13.227}, "sites": [["Ta", "1a", 0, 0, 0], ["Ta", "2h", 0.5, 0.5, 0.3753], ["Nb", "1b", 0, 0, 0.5], ["Nb", "2g", 0, 0, 0.2491], ["Nb", "2h", 0.5, 0.5, 0.1258]], "relaxed_in": "r²SCAN", "starting_structure": "a calculated one from the Alexandria database", "slab": {"atoms": 40, "thickness_A": 11.7, "surface_cell": {"a": 4.67, "b": 13.23, "gamma": 90.0}}}, "ground_state": {"method": "r²SCAN", "program": "dft", "energy_above_hull_meV_per_atom": 7, "magnetic_order": "none"}, "run_times": {"this_property": ["The learned potential PET-OMat, first guess at the structure, which DFT may not use (8 atoms): 8 s on 4 vCPUs (Intel Xeon).", "The learned potential PET-OMat, screening and relaxations of candidate slabs, 4 runs (at most 112 atoms): from 19 s (1 face) to 2.5 min (15 faces) on 16 vCPUs, summing to 3.6 min.", "r²SCAN relaxation in a fixed cell, 3 runs (cell with vacuum, 5 steps): from 30 s (40 atoms, 24 k-points) to 47 s (32 atoms, 33 k-points) on 16 vCPUs, summing to 2.0 min.", "r²SCAN relaxation in a fixed cell (8 atoms, 121 k-points, cell with vacuum, 3 steps): 16 s on 4 vCPUs (AMD EPYC).", "r²SCAN single point, 3 runs (cell with vacuum): from 42 s to 47 s (both of those: 32 atoms, 85 k-points) on 16 vCPUs, summing to 2.3 min.", "r²SCAN single point, 4 runs (8 atoms): from 19 s (1,445 k-points) to 1.7 min (1,680 k-points) on 4 vCPUs, summing to 2.9 min.", "Together these used 2.3 vCPU-hours.", "These runs were for 4 cuts of its faces together."]}}